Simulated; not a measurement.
{"material": "amorphous Si₆₆B₂₇Ba₇ oxynitride with 19% N", "nominal_atomic_percent": {"B": 10.23, "Ba": 2.65, "N": 11.8, "O": 50.31, "Si": 25.01}, "how_its_cells_were_made": "The learned potential PET-MAD-S 1.6 cooled 6 melts of about 100 atoms (starting temperature 3900 to 4500 K) at 110 to 120 K/ps, with its pressure corrected to DFT's, to 45% of their starting temperature, and then to 300 K in a few ps. VASP, in r²SCAN+rVV10 without spin, then relaxed each glass's atoms and volume at 0 K. Springs kept the hot anions from pairing. So fast a quench leaves more disorder than a real glass has, and the composition may really crystallise or unmix.", "caution": "Some of these results are doubtful; see the notes after them.", "cell": "Number 6 of 6. One cell's values scatter about the glass's.", "atoms_in_the_cell": {"B": 10, "Ba": 3, "N": 12, "O": 50, "Si": 25}, "structure": {"method": "A learned potential's quench, last relaxed in r²SCAN+rVV10 by our DFT code.", "cubic_cell_side_angstrom": 11.22, "positions_angstrom": {"B": [[3.38, 1.55, 7.94], [1.14, 5.92, 5.09], [7.9, 7.23, 7.44], [7.65, 6.9, 4.88], [4.96, 2.01, 6.25], [6.87, 1.85, 0.63], [2.09, 5.62, 0.61], [4.77, 7.9, 8.43], [10.95, 6.52, 2.81], [10.76, 4.24, 6.56]], "Ba": [[5.38, 3.9, 2.02], [0.4, 8.98, 4.84], [1.56, 3.32, 9.99]], "N": [[8.16, 1.07, 0.03], [2.32, 6.51, 5.67], [7.64, 5.39, 1.76], [3.74, 1.22, 6.6], [6.06, 2.67, 10.97], [5.27, 8.15, 9.58], [0.54, 5.16, 6.2], [7.14, 6.86, 6.27], [6.38, 7.66, 1.05], [1.13, 6.43, 0.25], [9.89, 10.06, 0.65], [4.18, 2.64, 8.62]], "O": [[7.48, 6.04, 10.27], [1.91, 10.53, 5.77], [0.74, 0.26, 10.63], [6.88, 7.37, 3.9], [4.58, 0.57, 10.13], [4.79, 9.69, 0.55], [8.82, 6.19, 4.6], [9.06, 10.49, 9.3], [3.12, 9.73, 2.92], [2.93, 4.69, 0.84], [5.7, 4.93, 7.71], [7.71, 8.45, 8.02], [6.74, 1.87, 1.94], [8.73, 1.87, 7.45], [2.29, 1.02, 8.65], [4.19, 8.14, 4.6], [10.04, 9.15, 7.27], [9.01, 7.47, 0.48], [1.13, 5.77, 8.88], [2.66, 0.93, 3.82], [0.93, 10.82, 2.1], [0.88, 10.05, 8.4], [8.89, 3.75, 3.42], [7.1, 4.36, 5.34], [7.86, 10.78, 6.94], [0.62, 6.36, 3.88], [7.2, 9.73, 10.86], [8.8, 6.37, 8.0], [10.13, 5.51, 10.11], [9.64, 3.96, 5.86], [10.14, 2.29, 9.84], [10.71, 7.87, 2.46], [6.25, 1.57, 6.17], [2.98, 4.91, 7.67], [10.98, 7.97, 9.61], [10.65, 1.46, 1.09], [4.89, 5.81, 5.39], [10.84, 3.52, 7.77], [5.81, 9.51, 3.01], [8.4, 3.98, 8.88], [4.5, 10.71, 4.91], [2.77, 10.07, 10.23], [9.32, 3.56, 0.76], [4.65, 3.34, 6.09], [3.2, 0.5, 1.16], [0.98, 7.64, 7.31], [10.4, 5.46, 2.2], [4.21, 7.64, 7.26], [6.52, 1.16, 8.67], [8.35, 8.96, 2.54]], "Si": [[6.84, 8.34, 2.59], [8.62, 4.55, 4.78], [4.45, 9.52, 3.85], [0.11, 8.66, 8.2], [9.48, 2.87, 8.46], [8.69, 5.49, 9.37], [2.48, 11.18, 2.52], [11.18, 11.18, 0.83], [4.32, 4.02, 7.57], [9.48, 2.1, 0.15], [7.32, 1.06, 7.3], [5.44, 1.89, 9.68], [8.5, 10.67, 10.85], [1.68, 10.93, 9.44], [5.89, 8.76, 11.02], [0.24, 6.48, 10.08], [1.63, 5.99, 7.3], [6.22, 5.41, 6.23], [8.64, 9.76, 7.92], [3.89, 7.05, 5.71], [3.87, 10.83, 11.16], [7.62, 6.55, 0.6], [9.03, 4.56, 2.0], [9.55, 8.59, 1.5], [3.1, 0.23, 5.33]]}}, "density": {"method": "The volume that VASP's r²SCAN+rVV10 gave after the learned potential's quench.", "known_error": "It was 4% from the measured density (root mean square) in 45 oxide glasses and dense films.", "g_per_cm3": 2.58}, "thermal_conductivity": {"method": "Calculated by the harmonic theory of Allen and Feldman, in r²SCAN+rVV10 without spin, by our plane-wave PAW DFT code. That relaxed the cell's atoms again at its volume, to 0.003 eV/Å, and found its force constants by perturbation theory, at 500 eV and Γ. They were interpolated to 4×4×4 wavevectors, with the long-ranged forces of the Born charges. A mode's diffusivity sums its couplings to the others by the heat flux, and we gave that sum's delta function a Gaussian's standard deviation of 1.6 meV, which is four spacings of the lower half of the modes. The modes have Bose–Einstein statistics, and the structure is frozen at every temperature. Anharmonicity, the long free paths of sound waves, any electrons' heat and a film's interfaces are left out.", "known_error": "It usually reads low, and it failed its check on films. For about 55 bulk oxide glasses at room temperature, it gave a median 0.8 of the measured value, and 0.65 to 1.1 for eight in ten. About a quarter of those were measured as diffusivities, which we multiplied by our own heat capacities. For 19 oxide and nitride films the median was 0.8 too, but that range was 0.5 to 1.6, and it predicted the changes between one laboratory's films no better than assuming none. In–Zn and In–Ga–Zn oxides read 0.45 to 0.75, and no oxide of Hf or Zr could be checked. Other temperatures are nearly unchecked, and the cold values can be much lower still, as Si₃N₄'s was at 100 K.", "at_300_k_w_per_m_k": 0.771, "along_x_y_and_z_at_300_k_w_per_m_k": [0.827, 0.743, 0.742], "by_temperature_w_per_m_k": {"100 K": 0.352, "150 K": 0.506, "200 K": 0.62, "250 K": 0.706, "300 K": 0.771, "400 K": 0.862, "500 K": 0.92, "600 K": 0.958}}, "dielectric_response": {"method": "Perturbation theory in r²SCAN+rVV10 by our DFT code, on a shifted 2×2×2 mesh, with the ions' part from the harmonic modes at Γ. One soft mode can dominate that part in a cell.", "known_error": "These weren't themselves checked against measurements. In 356 oxide cells both constants were a median 2% above those of a method in VASP, whose static constant erred by about 25% against measured oxides. That one was 1.6 to 1.8 times too high for five of nine films with much La or Zr, and only 0.4 to 0.6 of the four highest measured constants, those of Nb₂O₅, SrTa₂O₆, LaLuO₃ and a bismuth borate.", "electronic_dielectric_constant": 2.49, "static_dielectric_constant": 5.46, "mean_born_charges_e": {"B": 2.04, "Ba": 2.54, "N": -1.97, "O": -1.7, "Si": 3.22}}, "notes_on_the_results": {"caution": ["In this cell, as last relaxed in r²SCAN+rVV10 by our DFT code, boron has only two neighbours within 2 Å at 2 of 10 sites. The learned potential's fast quench often leaves such atoms, which a real glass needn't have. In r²SCAN+rVV10, cells with them typically have a harmonic mode at 1,800 to 2,100 cm⁻¹, which cells without them lack."]}, "run_times": ["r²SCAN+rVV10 relaxation, perturbation theory with a field and Allen–Feldman sums in our DFT code (100 atoms): 297 s on 16 vCPUs (AMD EPYC)."]}